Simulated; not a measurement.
{"formula": "La2ZrPt4Ge3", "space_group": "P-4m2", "property": "relaxed structure and formation energy", "method": {"name": "r²SCAN", "program": "our DFT code", "known_error": "On alloys and other crystals with few anions or none in our tests, it missed measured formation enthalpies by 0.05 eV per atom and volumes by 1.5% on average. Its competing phases and elements may have used any of our builds. Put on one zero, their energies agreed within 0.13 meV per atom in nine of ten, but about one magnetic run in fifty ended in another state."}, "notes": ["A learned potential took the relaxation's first steps, and DFT finished it. No distortion of lower symmetry was looked for, except any that an order of spins or orbitals brings, so the crystal may be unstable against one.", "The values with spin–orbit coupling rest on a further run, with no atom moved. All the others leave it out. In our tests on six compounds, our DFT code and VASP differed by 0.01 eV per atom on average in the coupling's effect on the formation energy.", "The hull is built from a list of measured and predicted phases of these elements, in the same method. Most of those were relaxed by a learned potential and then loosely by DFT, which in a few left the potential's cell as it was.", "In our tests the cohesive energies of 22 transition metals missed by 0.4 eV per atom on average, and a compound carries its elements' errors in proportion.", "The states at the Fermi level are averaged over about 0.1 eV.", "A label such as Pt1 counts that element's sites, in the structure's order.", "Our list of phases has no other structure of this formula, so none was compared."], "structure": {"cell": {"a": 4.368, "c": 10.617}, "sites": [["La", "2g", 0, 0.5, 0.2651], ["Zr", "1a", 0, 0, 0], ["Pt", "1c", 0.5, 0.5, 0.5], ["Pt", "1d", 0, 0, 0.5], ["Pt", "2g", 0, 0.5, 0.8571], ["Ge", "1b", 0.5, 0.5, 0], ["Ge", "2g", 0, 0.5, 0.6254]], "relaxed_in": "r²SCAN", "before_relaxation": {"source": "a calculated one from the Alexandria database", "space_group": "P-4m2", "cell": {"a": 4.394, "c": 10.674}, "sites": [["La", "2g", 0, 0.5, 0.2643], ["Zr", "1a", 0, 0, 0], ["Pt", "1c", 0.5, 0.5, 0.5], ["Pt", "1d", 0, 0, 0.5], ["Pt", "2g", 0, 0.5, 0.8563], ["Ge", "1b", 0.5, 0.5, 0], ["Ge", "2g", 0, 0.5, 0.6247]]}}, "values": {"formation_energy_eV_per_atom": -1.052, "energy_above_hull_meV_per_atom": 99, "cohesive_energy_eV_per_atom": 5.84, "band_gap_eV": 0.0, "states_at_fermi_level_per_eV_per_atom": 0.62, "unenhanced_sommerfeld_coefficient_mJ_per_K2_per_mol_of_atoms": 1.46, "density_g_per_cm3": 11.21, "volume_Å3_per_atom": 20.25, "magnetic_order": "none", "formation_energy_with_spin_orbit_eV_per_atom": -1.039, "band_gap_with_spin_orbit_eV": 0.0, "states_at_fermi_level_with_spin_orbit_per_eV_per_atom": 0.62, "dimensions_of_bonding": 3, "is_polar": false, "nearest_neighbours_Å": {"Pt–Ge": 2.46, "Zr–Pt": 2.66, "La–Ge": 3.3}, "neighbours": {"La": "6 Ge (4 at 3.30 and 2 at 3.56 Å), 8 Pt (4 at 3.31 and 4 at 3.35 Å) and 2 Zr at 3.56 Å [1 more Ge at 3.82 Å]", "Zr": "4 Pt at 2.66 Å, 4 Ge at 3.09 Å and 4 La at 3.56 Å [distorted cuboctahedron]", "Pt1 and Pt2": "4 Ge at 2.56 Å, 4 Pt at 3.09 Å and 4 La at 3.31 Å", "Pt3": "3 Ge (1 at 2.46 and 2 at 2.66 Å), 2 Zr at 2.66 Å and 4 La at 3.35 Å", "Ge1": "4 Pt at 2.66 Å, 4 Zr at 3.09 Å and 4 La at 3.56 Å [distorted cuboctahedron]", "Ge2": "5 Pt (1 at 2.46 and 4 at 2.56 Å) and 4 La at 3.30 Å [1 more La at 3.82 Å]"}, "lowest_mixture_of_other_formulas": [{"formula": "LaPtGe", "space_group": "I4_1md", "share_of_atoms": 0.5, "formation_energy_eV_per_atom": -1.206, "structure_is_from": "the Materials Project"}, {"formula": "ZrPtGe", "space_group": "F-43m", "share_of_atoms": 0.2, "formation_energy_eV_per_atom": -1.122, "structure_is_by_analogy": true}, {"formula": "LaPt2Ge2", "space_group": "P2_1/c", "share_of_atoms": 0.167, "formation_energy_eV_per_atom": -1.045, "structure_is_from": "the Materials Project"}, {"formula": "ZrPt3", "space_group": "P6_3/mmc", "share_of_atoms": 0.133, "formation_energy_eV_per_atom": -1.119, "structure_is_from": "the Materials Project"}], "energy_above_that_mixture_meV_per_atom": 99}, "notes_on_the_results": {"notes": ["The formation energy is relative to double hcp La, ω-Zr (lower in r²SCAN than its usual form), fcc Pt and diamond Ge.", "The ZrPtGe in the mixture lies 58 meV per atom below a measured form, which is in space group Pnma (COD 8103046).", "No lower state came from starting with parallel or opposed spins."]}, "run_times": {"relaxation_and_ground_state": ["The learned potential PET-MAD, first guess at the structure, which DFT may not use (10 atoms): 30 s on 4 vCPUs (AMD EPYC).", "Our DFT code, r²SCAN single point, 9 runs (10 atoms): from 16 s (192 k-points, light settings) to 50 s (192 k-points, spin-polarised, light settings) on 4 vCPUs, summing to 4.0 min.", "Our DFT code, r²SCAN single point, 3 runs (20 atoms, spin-polarised, light settings): from 33 s (98 k-points) to 92 s (128 k-points) on 16 vCPUs, summing to 3.0 min.", "Our DFT code, r²SCAN relaxation (10 atoms, 196 k-points, 7 steps): 14 s on 16 vCPUs (AMD EPYC).", "Our DFT code, r²SCAN single point with band energies (10 atoms, 256 k-points, bands at 121 k-points): 9 s on 16 vCPUs (AMD EPYC).", "Our DFT code, r²SCAN single point with density of states (10 atoms, 147 k-points, 1,176-point k-mesh for the density of states): 11 s on 16 vCPUs (AMD EPYC).", "Our DFT code, r²SCAN+SOC single point with density of states (10 atoms, 147 k-points, 1,176-point k-mesh for the density of states): 35 s on 16 vCPUs (AMD EPYC).", "Together these used 85 vCPU-minutes."]}}